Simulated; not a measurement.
{"formula": "CaMoO3", "space_group": "P-1", "property": "surface energy and band edges", "of": {"face": "(1 0 0)", "terminations": ["2 O, with O at 0.50 Å beneath it as cut", "2 O, with O at 0.62 Å beneath it as cut"]}, "method": {"name": "r²SCAN+U (U = 2.7 eV on Mo) on a slab", "program": "dft"}, "notes": ["The cut breaks 13.5 Ca–O (2.30 to 2.68 Å) and 9.0 Mo–O (1.92 to 2.11 Å) bonds per nm², for the two new faces together.", "The slab's two sides differ, so its energy and stress are their means, and any pair of numbers is in the order of the terminations.", "In the slab, the orbitals that have a U started from the crystal's own filling. The free atoms were slightly shaken. The outer ions' other fillings weren't searched, and one may lie lower.", "The slab is bare and stoichiometric. A learned potential (PET-OMat) chose its cut and starting positions, from which r²SCAN+U relaxed it, with its middle held.", "The remaining notes are on the crystal's structure and ground state.", "The gap in r²SCAN+U may be too narrow, but a U on Mo or W can also open a gap in a crystal that is really a metal.", "r²SCAN+U can choose the wrong magnetic order, or give one to a crystal that really has none."], "caution": "Some of these results are doubtful; see the notes after them.", "structure": {"cell": {"a": 5.436, "b": 5.628, "c": 7.87, "alpha": 89.78, "beta": 89.83, "gamma": 88.64}, "sites": [["Ca", "2i", 0.004, 0.5478, 0.2513], ["Ca", "2i", 0.4813, 0.0569, 0.2499], ["Mo", "1a", 0, 0, 0], ["Mo", "1b", 0, 0, 0.5], ["Mo", "1e", 0.5, 0.5, 0], ["Mo", "1h", 0.5, 0.5, 0.5], ["O", "2i", 0.102, 0.0376, 0.7547], ["O", "2i", 0.1924, 0.2905, 0.0524], ["O", "2i", 0.195, 0.2906, 0.4503], ["O", "2i", 0.2871, 0.8069, 0.046], ["O", "2i", 0.2978, 0.7947, 0.4474], ["O", "2i", 0.4074, 0.5384, 0.7438]], "relaxed_in": "r²SCAN+U (U = 2.7 eV on Mo)", "starting_structure": "a calculated one from the Materials Project", "slab": {"atoms": 80, "thickness_A": 10.9, "surface_cell": {"a": 7.87, "b": 11.26, "gamma": 90.2}}}, "values": {"mean_surface_energy_J_per_m2": null, "ionisation_energy_eV": null, "electron_affinity_eV": null}, "ground_state": {"method": "r²SCAN+U", "program": "dft", "energy_above_hull_meV_per_atom": 0, "magnetic_order": "antiferromagnetic"}, "notes_on_the_results": {"notes": ["Those differ slightly, which adds to the error of any difference between the runs, and can by itself fail a check.", "The slab, or the cell that it's set against, may not have kept the crystal's state of spins and orbitals. So its figures are unreliable, and none is given as a value."], "on_the_method": {"known_error": "None applies, since it gives no value."}}, "run_times": {"this_property": ["The learned potential PET-OMat, first guess at the structure, which DFT may not use (40 atoms): 8 s on 4 vCPUs (Intel Xeon).", "The learned potential PET-OMat, screening and relaxations of candidate slabs, 5 runs: from 1.9 min (at most 96 atoms, 1 face) to 7.8 min (at most 200 atoms, 7 faces) on 16 vCPUs, summing to 20 min.", "r²SCAN+U relaxation in a fixed cell, 6 runs (spin-polarised): from 67 s (40 atoms, 30 k-points, 8 steps) to 10 min (80 atoms, 6 k-points, cell with vacuum, 9 steps) on 16 vCPUs, summing to 26 min.", "r²SCAN+U single point, 11 runs (spin-polarised): from 19 s (40 atoms, 30 k-points) to 4.4 min (40 atoms, 420 k-points) on 16 vCPUs, summing to 21 min.", "r²SCAN+U single point, 3 runs (120 atoms, 35 k-points, spin-polarised, cell with vacuum): 18 to 39 min each on 32 vCPUs, summing to 82 min.", "r²SCAN+U single point (120 atoms, 6 k-points, spin-polarised, cell with vacuum): 35 min on 16 vCPUs (AMD EPYC).", "r²SCAN+U single point, 2 runs (120 atoms, 6 k-points, spin-polarised, cell with vacuum): 91 min to 2.4 h each on 32 vCPUs.", "r²SCAN+U single point, with its SCF unconverged, 2 runs (120 atoms, 6 k-points, spin-polarised, cell with vacuum): 51 to 61 min each on 16 vCPUs (AMD EPYC).", "r²SCAN+U single point with band energies (40 atoms, 16 k-points, bands at 1 k-point, spin-polarised): 26 s on 16 vCPUs (Intel Xeon).", "HSE06 single point with band energies, 2 runs (40 atoms, 16 k-points, bands at 1 k-point, spin-polarised): 94 s to 1.8 min each on 32 vCPUs (AMD EPYC).", "PBEsol+U single point, 2 runs (40 atoms, 8 k-points, spin-polarised): 17 to 32 s each on 4 vCPUs (AMD EPYC).", "PBEsol+U search for the lowest filling of the orbitals (40 atoms, 8 k-points, spin-polarised, light settings): 3.6 min on 4 vCPUs (AMD EPYC).", "Together these used 229 vCPU-hours.", "These runs were for 4 cuts of its faces together."]}}